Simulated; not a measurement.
{"formula": "Sc2S3", "space_group": "C2/m", "property": "Seebeck coefficient against doping and temperature", "of": {"carriers": "holes"}, "method": {"name": "Boltzmann equation at a constant relaxation time, on r²SCAN's bands with spin–orbit coupling", "program": "The DFT code and BoltzTraP2 26.3.1", "known_error": "In our only tests with gaps over 1 eV in r²SCAN, on three oxides and TiCoSb, whose gaps reach 2.2 eV, it fell short of all 14 measured coefficients, typically by a third."}, "notes": ["BoltzTraP2 interpolated the bands from 413 k-points that symmetry leaves distinct, and misses further points near the edges by about 1 meV.", "Each mass is that of one parabolic band with as many holes and the same conductivity or Seebeck coefficient.", "The values without an axis are for grains of all orientations side by side. In so low a symmetry the axes are the conductivity's principal ones, which are found anew at each doping and temperature.", "While one sign of carrier conducts, the coefficient depends on how the relaxation time changes with energy, and not on its length. The second set of values has scattering in proportion to the density of states, which in doped crystals missed measurements by more, nearly always falling short, and sometimes had the wrong sign.", "Doping only moves the Fermi level in the static crystal's bands, which is crude at 10²¹ per cm³. Phonon drag and polarons are left out, and whether the crystal can be so doped or so heated isn't calculated.", "The remaining notes are on the crystal's structure and ground state.", "The gap in r²SCAN is typically 20 to 30% too narrow, by our tests."], "caution": "Some of these results are doubtful; see the notes after them.", "structure": {"cell": {"a": 6.404, "b": 11.076, "c": 6.37, "beta": 109.55}, "sites": [["Sc", "2a", 0, 0, 0], ["Sc", "2d", 0, 0.5, 0.5], ["Sc", "4g", 0, 0.3328, 0], ["S", "4i", 0.2622, 0, 0.7556], ["S", "8j", 0.2487, 0.338, 0.7595]], "relaxed_in": "r²SCAN", "starting_structure": "a calculated one from the Materials Project"}, "values": {"net_doping_per_cm3": [1e+18, 1e+19, 1e+20, 1e+21], "seebeck_coefficient_microvolt_per_K": {"300 K": [495, 303, 141, 51], "600 K": [618, 421, 236, 96], "900 K": [682, 490, 297, 133]}, "seebeck_coefficient_with_scattering_by_density_of_states_microvolt_per_K": {"300 K": [404, 217, 78, 21], "600 K": [525, 330, 154, 43], "900 K": [590, 398, 211, 68]}, "seebeck_coefficient_by_axis_microvolt_per_K": {"best conducting": {"300 K": [475, 284, 128, 53], "600 K": [597, 400, 219, 102], "900 K": [673, 481, 297, 140]}, "second": {"300 K": [509, 315, 148, 54], "600 K": [628, 431, 243, 103], "900 K": [678, 486, 285, 141]}, "third": {"300 K": [515, 320, 151, 43], "600 K": [633, 436, 249, 81], "900 K": [695, 503, 310, 116]}}, "conductivity_over_relaxation_time_1e18_per_ohm_m_s": {"300 K": [0.037, 0.37, 3.4, 29], "600 K": [0.033, 0.33, 3.2, 28], "900 K": [0.03, 0.3, 3.0, 27]}, "conductivity_over_relaxation_time_by_axis_1e18_per_ohm_m_s": {"best conducting": {"300 K": [0.051, 0.49, 4.1, 31], "600 K": [0.038, 0.38, 3.5, 31], "900 K": [0.032, 0.32, 3.1, 29]}, "second": {"300 K": [0.032, 0.32, 3.2, 30], "600 K": [0.031, 0.31, 3.1, 29], "900 K": [0.03, 0.3, 2.9, 28]}, "third": {"300 K": [0.029, 0.29, 2.9, 27], "600 K": [0.029, 0.29, 2.9, 25], "900 K": [0.029, 0.29, 2.9, 23]}}, "undoped_seebeck_coefficient_microvolt_per_K": {"600 K": -290, "900 K": -198}, "undoped_seebeck_coefficient_with_scattering_by_density_of_states_microvolt_per_K": {"600 K": -228, "900 K": -208}, "undoped_seebeck_coefficient_by_axis_microvolt_per_K": {"best conducting": {"600 K": -335, "900 K": -286}, "second": {"600 K": -378, "900 K": -192}, "third": {"600 K": -133, "900 K": -97}}, "undoped_conductivity_over_relaxation_time_1e18_per_ohm_m_s": {"600 K": 2.5e-05, "900 K": 0.0034}, "undoped_conductivity_over_relaxation_time_by_axis_1e18_per_ohm_m_s": {"best conducting": {"600 K": 2.9e-05, "900 K": 0.0037}, "second": {"600 K": 2.4e-05, "900 K": 0.0032}, "third": {"600 K": 2.2e-05, "900 K": 0.0031}}, "undoped_carriers_of_each_sign_per_cm3": {"600 K": 300000000000000.0, "900 K": 4.3e+16}, "fermi_level_below_the_valence_band_top_eV": {"300 K": [-0.08, -0.01, 0.07, 0.26], "600 K": [-0.22, -0.1, 0.03, 0.24], "900 K": [-0.4, -0.22, -0.03, 0.22]}, "conductivity_mass_in_electron_masses": {"300 K": [0.76, 0.77, 0.83, 0.96], "600 K": [0.86, 0.86, 0.88, 1.0], "900 K": [0.93, 0.93, 0.95, 1.1]}, "seebeck_mass_in_electron_masses": {"300 K": [1.0, 1.0, 1.2, 1.7], "600 K": [1.3, 1.3, 1.4, 1.7], "900 K": [1.5, 1.5, 1.5, 1.7]}, "highest_power_factor_over_relaxation_time_1e10_W_per_m_K2_s": {"300 K": 8.1, "600 K": 26, "900 K": 47}, "doping_at_that_power_factor_per_cm3": {"300 K": 5e+20, "600 K": 7e+20, "900 K": 1e+21}, "seebeck_coefficient_at_that_power_factor_microvolt_per_K": {"300 K": 73, "600 K": 111, "900 K": 133}, "with_a_coefficient_of_at_least_100_microvolt_per_K": {"highest_power_factor_over_relaxation_time_1e10_W_per_m_K2_s": {"300 K": 7.6}, "doping_at_that_power_factor_per_cm3": {"300 K": 2e+20}, "seebeck_coefficient_at_that_power_factor_microvolt_per_K": {"300 K": 101}}, "gap_of_these_bands_eV": 1.29}, "ground_state": {"method": "r²SCAN", "program": "dft", "energy_above_hull_meV_per_atom": 0, "magnetic_order": "none"}, "notes_on_the_results": {"notes": ["The bands have a gap of 1.29 eV, against a gap of 1.31 eV without spin–orbit coupling.", "Within 0.3 eV of their top, the valence bands have maxima at Γ (one valley), at Γ (one valley, 0.03 eV lower) and at Γ (one valley, 0.12 eV lower).", "The undoped values hang on the gap, and the coefficient above all on the assumption that electrons and holes have the same relaxation time. At 600 and 900 K they hold only for a perfect crystal, since a real one's defects can outnumber so few carriers. At 600 K the coefficient can be tens of μV/K off, since the sums count no state over 18 kT from the Fermi level. At 300 K the gap is too wide for the sums to give them.", "The highest power factor is sought among the dopings of 10¹⁷ to 10²¹ per cm³ that give the coefficient the carriers' own sign, and leave the Fermi level within 0.5 eV of the gap. At 900 K it is still rising at one of those limits. At 300 K its coefficient is under 100 μV/K in size, so the carriers' own conduction of heat would leave a poor thermoelectric."]}, "run_times": {"this_property": ["r²SCAN+SOC single point with band energies, 3 runs (10 atoms, 36 k-points): from 13 s (bands at 63 k-points) to 27 s (bands at 184 k-points) on 16 vCPUs (AMD EPYC), summing to 66 s.", "BoltzTraP2, band interpolation and Boltzmann transport (10 atoms, 8 bands, 413 irreducible k-points): 5 s on 4 vCPUs (Intel Xeon).", "BoltzTraP2, band interpolation and search for valleys (10 atoms, 8 bands, 413 irreducible k-points): 3 s on 4 vCPUs (Intel Xeon).", "Together these used 18 vCPU-minutes."]}}